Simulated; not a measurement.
{"formula": "PdS2O6F2", "space_group": "P-3", "property": "phonon spectrum", "method": {"name": "harmonic phonons by finite displacements in r²SCAN+rVV10", "program": "The DFT code for the forces and phonopy 4.13 for the interpolation, with our own scripts for the force constants and sums", "known_error": "In our tests of r²SCAN on magnetic insulators, mostly with a U, the highest optical frequency at Γ, without any longitudinal shift, was typically 1% from the measured one and at worst 35% (17 crystals), and the entropy, which lacks the spins' part, up to 22% too low (4)."}, "notes": ["The force constants are from frozen waves at 4 distinct wavevectors, on a superlattice that is at least 9 Å across.", "The LO–TO splitting is from Born charges and ε∞ found by perturbation theory with PBEsol+U, on the crystal as relaxed in PBEsol+U, with a U of 3.5 eV on Pd, so the longitudinal modes and the highest frequency are less sure than the rest.", "The optical frequencies at Γ are without the shift of the longitudinal modes.", "The sums over the modes are given whether or not the crystal survives to each temperature, and leave out anharmonicity, thermal expansion and the spins' part.", "An instability between the calculated wavevectors could be missed, as could a weak one to a uniform strain.", "The Debye temperature is that of a Debye spectrum with the same mean frequency, and can lie far from the usual one, which rests on the sound waves.", "The dispersion's lines are in the reciprocal axes of the conventional cell, and run from Γ up to the wave that doubles the primitive cell. A point with * is interpolated, which is least sure for the lowest branches, and can make a real mode imaginary. At ζ = 0 the longitudinal modes have their shift for that direction. On a superlattice under 10 Å across, a low mode with * can be off by half or more, as one was in our test of HfVGe. Here the interpolation may well make the lowest modes too soft.", "Wavevectors q are in the reciprocal axes of the conventional cell.", "The remaining notes are on the crystal's structure and ground state.", "Without a U, the gap in r²SCAN+rVV10 of a compound with moments on an open d shell can be several times too narrow.", "r²SCAN+rVV10 can choose the wrong magnetic order, or give one to a crystal that really has none."], "caution": "Some of these results are doubtful; see the notes after them.", "values": {"has_imaginary_modes": false, "highest_frequency_cm-1": 1312, "optical_frequencies_at_gamma_cm-1": [92, 92, 98, 98, 139, 146, 158, 158, 204, 204, 275, 290, 408, 408, 412, 412, 540, 545, 589, 589, 595, 595, 792, 834, 1059, 1090, 1199, 1199, 1219, 1219], "highest_longitudinal_frequency_at_gamma_cm-1": 1312, "frequencies_at_zone_boundary_cm-1": {"A": [34, 34, 50, 92, 92, 103, 103, 133, 144, 144, 151, 210, 210, 270, 301, 410, 410, 410, 410, 548, 549, 589, 589, 595, 595, 834, 850, 1089, 1101, 1199, 1199, 1219, 1219], "L": [56, 68, 84, 96, 103, 110, 114, 136, 146, 157, 171, 197, 201, 239, 286, 406, 411, 415, 416, 541, 544, 592, 596, 600, 602, 806, 812, 1064, 1072, 1213, 1223, 1225, 1294], "M": [59, 77, 81, 86, 106, 112, 113, 138, 145, 151, 174, 198, 205, 235, 289, 403, 409, 416, 418, 540, 544, 592, 598, 601, 602, 801, 814, 1066, 1070, 1214, 1221, 1223, 1303]}, "dispersion_cm-1": {"(ζ, 0, 0)": {"ζ = 0": [0, 0, 0, 92, 96, 98, 98, 139, 146, 158, 158, 204, 228, 275, 290, 408, 412, 412, 413, 540, 545, 589, 589, 595, 606, 792, 834, 1059, 1090, 1199, 1219, 1219, 1312], "ζ = 1/4*": [32, 37, 61, 92, 96, 112, 117, 130, 139, 162, 171, 200, 207, 268, 284, 405, 409, 415, 416, 539, 545, 587, 595, 599, 605, 795, 826, 1060, 1081, 1207, 1217, 1226, 1308], "ζ = 1/2": [59, 77, 81, 86, 106, 112, 113, 138, 145, 151, 174, 198, 205, 235, 289, 403, 409, 416, 418, 540, 544, 592, 598, 601, 602, 801, 814, 1066, 1070, 1214, 1221, 1223, 1303]}, "(ζ, ζ, 0)": {"ζ = 0": [0, 0, 0, 92, 96, 98, 98, 139, 146, 158, 158, 204, 228, 275, 290, 408, 412, 412, 413, 540, 545, 589, 589, 595, 606, 792, 834, 1059, 1090, 1199, 1219, 1219, 1312], "ζ = 1/3*": [57, 83, 83, 95, 95, 109, 129, 132, 132, 168, 168, 187, 199, 265, 265, 405, 411, 411, 420, 543, 543, 594, 599, 599, 601, 807, 807, 1068, 1068, 1212, 1230, 1230, 1290], "ζ = 1/2": [59, 77, 81, 86, 106, 112, 113, 138, 145, 151, 174, 198, 205, 235, 289, 403, 409, 416, 418, 540, 544, 592, 598, 601, 602, 801, 814, 1066, 1070, 1214, 1221, 1223, 1303]}, "(0, 0, ζ)": {"ζ = 0": [0, 0, 0, 92, 92, 98, 98, 139, 150, 158, 158, 204, 204, 275, 296, 408, 408, 412, 412, 545, 549, 589, 589, 595, 595, 834, 847, 1090, 1096, 1199, 1199, 1219, 1219], "ζ = 1/4*": [24, 24, 34, 92, 92, 100, 100, 136, 150, 151, 151, 208, 208, 272, 299, 409, 409, 412, 412, 546, 549, 589, 589, 595, 595, 834, 849, 1089, 1098, 1199, 1199, 1219, 1219], "ζ = 1/2": [34, 34, 50, 92, 92, 103, 103, 133, 144, 144, 151, 210, 210, 270, 301, 410, 410, 410, 410, 548, 549, 589, 589, 595, 595, 834, 850, 1089, 1101, 1199, 1199, 1219, 1219]}}, "density_of_states": {"bin_width_cm-1": 100, "percent_of_modes": [14, 23, 9, 0, 12, 15, 4, 1, 6, 0, 6, 0, 11, 1]}, "mean_frequency_cm-1": 484, "mean_frequency_by_element_cm-1": {"Pd": 153, "S": 677, "O": 517, "F": 356}, "debye_temperature_of_the_mean_frequency_K": 928, "widest_gap_cm-1": 209, "branch_groups": [{"branches": 13, "range_cm-1": [0, 228], "kinetic_energy_percent": {"O": 44, "F": 23, "Pd": 19, "S": 14}}, {"branches": 2, "range_cm-1": [235, 301], "kinetic_energy_percent": {"O": 63, "Pd": 21}}, {"branches": 4, "range_cm-1": [403, 420], "kinetic_energy_percent": {"O": 71, "F": 25}}, {"branches": 2, "range_cm-1": [537, 549], "kinetic_energy_percent": {"O": 60, "F": 25, "S": 15}}, {"branches": 4, "range_cm-1": [586, 607], "kinetic_energy_percent": {"O": 71, "S": 21}}, {"branches": 2, "range_cm-1": [792, 850], "kinetic_energy_percent": {"F": 51, "S": 38, "O": 11}}, {"branches": 2, "range_cm-1": [1059, 1101], "kinetic_energy_percent": {"O": 86, "S": 14}}, {"branches": 4, "range_cm-1": [1199, 1312], "kinetic_energy_percent": {"O": 56, "S": 44}}], "zero_point_energy_meV_per_atom": 90.0, "vibrational_free_energy_meV_per_atom": {"50 K": 90, "100 K": 87, "200 K": 76, "298 K": 59, "600 K": -27, "1000 K": -191}, "vibrational_entropy_J_per_K_mol_atoms": {"50 K": 2.4, "100 K": 6.7, "200 K": 14.2, "298 K": 20.1, "600 K": 33.4, "1000 K": 45.0}, "isochoric_heat_capacity_J_per_K_mol_atoms": {"50 K": 4.3, "100 K": 8.4, "200 K": 13.3, "298 K": 16.5, "600 K": 21.4, "1000 K": 23.4}, "isochoric_specific_heat_at_298_K_J_per_g_K": 0.595, "mean_on_site_force_constant_N_per_m": {"Pd": 203, "S": 1251, "O": 395, "F": 222}, "rms_displacement_along_one_axis_at_298_K_Å": null, "rms_displacement_along_one_axis_at_0_K_Å": null, "rms_displacement_by_axis_at_298_K_Å": null}, "structure": {"cell": {"a": 4.985, "c": 6.909}, "sites": [["Pd", "1a", 0, 0, 0], ["S", "2d", "1/3", "2/3", 0.238], ["O", "6g", 0.0536, 0.3806, 0.189], ["F", "2d", "1/3", "2/3", 0.4635]], "relaxed_in": "r²SCAN+rVV10", "starting_structure": "a calculated one from the Alexandria database"}, "ground_state": {"method": "r²SCAN+rVV10", "program": "dft", "energy_above_hull_meV_per_atom": 0, "magnetic_order": "ferromagnetic", "kind_of_order_is_decided_in_this_method": false}, "notes_on_the_results": {"notes": ["No mode is imaginary at the wavevectors that were calculated. Between them the interpolation dips to 10i cm⁻¹ in a few modes, which is probably its own error. Calculated directly at q = (1/8, 0, 0), where it gave 4i, the lowest mode is 20 cm⁻¹.", "The zone's boundary is listed only where a wave doubles the cell. The softest mode there has 38% of its kinetic energy on O, 36% on Pd and 21% on S, and moves the atoms mostly perpendicular to c.", "The displacements are unsettled and may be far off, and the sums at 50 to 200 K are less sure than the rest, since they rest on the longest waves, which the interpolation makes too soft.", "The forces are those of its calculated ferromagnetic order at 0 K.", "The remaining notes are on the crystal's structure and ground state.", "The magnetic order is undecided, since the lowest states are too close to rank with confidence."]}, "run_times": {"this_property": ["r²SCAN+rVV10 single point, 73 runs (spin-polarised): from 9 s (11 atoms, 192 k-points) to 2.5 min (88 atoms, 30 k-points) on 16 vCPUs, summing to 56 min.", "PBEsol+U single point (11 atoms, 72 k-points, spin-polarised): 8 s on 4 vCPUs (AMD EPYC).", "PBEsol+U relaxation, 2 runs (11 atoms, spin-polarised): 11 s (75 k-points, 2 steps) and 28 s (72 k-points, 14 steps) on 4 vCPUs (AMD EPYC).", "PBEsol+U relaxation (11 atoms, 288 k-points, spin-polarised, 2 steps): 11 s on 16 vCPUs (AMD EPYC).", "PBEsol+U single point with band energies, 3 runs (11 atoms, 288 k-points, spin-polarised): from 8 s (bands at 52 k-points) to 11 s (bands at 21 k-points) on 16 vCPUs (AMD EPYC), summing to 28 s.", "PBEsol+U DFPT permittivity and Born charges with their ground state (11 atoms, 81 k-points, further k-points of its own for the field's response, spin-polarised): 18 s on 16 vCPUs (AMD EPYC).", "phonopy, phonon spectrum and thermal properties from given force constants (11 atoms): 6 s on 4 vCPUs (AMD EPYC).", "phonopy, phonon density of states from given force constants (11 atoms): 4 s on 4 vCPUs (AMD EPYC).", "phonopy, phonon dispersion from given force constants (11 atoms): 2 s on 4 vCPUs (AMD EPYC).", "Together these used 15 vCPU-hours."]}}